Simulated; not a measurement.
{"property": "binding of a point defect to a dislocation", "host": "GaP", "host_structure": "zinc-blende", "dislocation": "90° Shockley partial", "burgers_vector": "1/6⟨112⟩, 2.23 Å long", "line": "⟨110⟩", "glide_plane": "{111}", "core": "Ga core", "form": "glide set, with the double-period reconstruction", "defect": "Cu in place of Ga", "series": ["Substitutes for Ga, and its vacancy, at the 90° Shockley partial (Ga core; double period) in GaP, by defect", "Cu in place of Ga at the dislocations of GaP, by dislocation"], "definition": "The defect's energy in the perfect crystal less that at its best place found at the core, each over the same cell without it, so that a positive value means attraction. The defect is defined by the atoms added and removed, and may take any shape. The main value has the Fermi level at the middle of each method's own gap, and on each side the charge that HSE06 makes stable there, among those found. The cores' own bands keep their filling.", "cell": "A periodic cell of 576 atoms, 15.4 Å long along the line, has two straight dislocations of opposite sign, joined by a ribbon of intrinsic stacking fault. Each lies 19 Å from the nearest other, and the cell was strained to cancel its mean stress, except along the line. The two cores are chemically unlike, and can carry opposite charges, which shifts each one's electrostatic potential. One dislocation takes the defect.", "method": "Plane-wave PAW DFT in our DFT code, at 0 K, with no vibrations or spin–orbit coupling. Every run has a cutoff of 330 eV (the middle of its fade, and below the program's default for many elements) and Gaussian smearing of 0.01 eV. r²SCAN relaxed the structures, at its own lattice. The values in HSE06 and a dielectric-dependent r²SCAN hybrid (10.7% exact exchange, which is 1/ε∞ in r²SCAN) are single points on those. Each supercell's energy follows our DFT code's search for lower electronic states, magnetic ones included. The reference is a perfect supercell of 576 atoms with the same length along the line. Forces are under 0.02 eV/Å, at the k-point (¼, ¼, ¼). Charged cells have Kumagai and Oba's correction, with r²SCAN's static permittivity (a mean of 11.4), and the two cells are aligned by the potential at the atoms farthest from the cores. A charge counts only where our own test finds its carriers bound to the defect, and not spread through the cell or along a core. A carrier that only a hybrid's own relaxation would trap is missed.", "search": "At the core the learned potential PET-MAD made 64 relaxations, from unlike sites and from random leaps. At each charge of the main search another learned potential relaxed 44 starts. DFT relaxed 40 structures: the lowest of those and some sites picked for their strain or bonding, and at other charges its own lowest and some with a bond opened, and some for their likeness to the crystal's best. The perfect crystal was searched likewise, with 9 in DFT.", "known_errors": "This kind of calculation missed its small check against measurements. In Si, r²SCAN binds neutral O 44% and neutral B 90% more strongly than measured, and neutral Au 53% more weakly, though measurements average over sites. A weaker check of sites, mostly against images of nitride alloys, passed with 9 of 10: in eight cases in GaN, AlN and diamond (four from one experiment) r²SCAN puts the solute on the observed side of the core, as its size alone would, and in GaN it picks the dislocation that gathers more Al, but not the one that gathers more Mg. Binding energies in other hosts, and the charge levels, are unchecked. In 15 repeats, a cell with 1.8 times the atoms changed r²SCAN's binding by 0.025 eV (3%) on average, and by up to 0.08 eV (20%) for a charged dopant in GaAs. In 5, a longer line changed it by 0.016 eV (1%) on average. In 29 random cases, two searches from different seeds, one twice as wide and neither with exchanges of atoms, gave main values within 0.05 eV in 25. For a vacancy and an interstitial in SiC they differed by 0.6 and 0.7 eV (19 and 66%). In 6 cases the energy at some charge differed by over 0.1 eV, so the other charges and the levels are less sure. On 67 bindings in 14 semiconductors, r²SCAN in VASP differed by 0.024 eV (2%) on average, and at most by 0.18 eV (43%), for Cu in InP. That leaves out five in which VASP ended in another spin state, and those in which it gave no value. In 58 tests of r²SCAN, PBEsol and RPBE on small cells, these settings gave forces within 0.5% of those at 600 eV with the default cores.", "charge": {"at_the_core": 0, "in_the_perfect_crystal": -2}, "binding_energy_eV": {"r²SCAN": 0.53, "HSE06": 0.81, "dielectric-dependent r²SCAN hybrid": 0.66}, "by_charge": {"+3": {"r²SCAN at the core": "3 P at 2.20–2.24 Å, 1.0 μB, but not stable while the clean core is neutral, so the core itself may hold these carriers", "r²SCAN in the perfect crystal": "leaves holes in a band"}, "+2": {"r²SCAN at the core": "3 P at 2.22–2.28 Å, 0.0 μB", "r²SCAN in the perfect crystal": "4 P at 2.27–2.29 Å, 0.0 μB, and metastable, as freeing carriers to a band gains 0.11 eV"}, "+1": {"r²SCAN at the core": "3 P at 2.22–2.29 Å, 1.0 μB", "r²SCAN in the perfect crystal": "4 P at 2.27–2.29 Å, 1.0 μB", "binding_eV": {"r²SCAN": 2.08, "HSE06": 2.86}}, "0": {"r²SCAN at the core": "3 P at 2.21–2.28 Å, 0.0 μB", "r²SCAN in the perfect crystal": "4 P at 2.28 Å, 0.0 μB", "binding_eV": {"r²SCAN": 1.56, "HSE06": 2.03}}, "−1": {"r²SCAN at the core": "4 P at 2.30–2.37 Å, 1.0 μB", "r²SCAN in the perfect crystal": "4 P at 2.28 Å, 1.0 μB"}, "−2": {"r²SCAN at the core": "4 P at 2.27–2.34 Å, 0.0 μB", "r²SCAN in the perfect crystal": "4 P at 2.26–2.27 Å, 0.0 μB"}}, "charge_levels": {"about": "Transitions between the charges that count, in eV above the perfect crystal's valence edge, so with no shallow, hydrogen-like ones. HSE06 has only the charges that r²SCAN makes stable, or nearly so, in or near its gap, at the core or in the crystal. The core's are given only within the window in which the clean core stays neutral, as judged by the clean array's bands and by opening a bond to trap two carriers.", "r²SCAN": {"crystal's_gap": 1.85, "in_the_perfect_crystal": {"+1/0": 0.02, "0/−1": 0.19, "−1/−2": 0.63}, "window": [0.45, 1.27], "at_the_core": {"+2/0": 0.57}, "binding_eV_with_the_Fermi_level_at_the_window's_ends": [-0.16]}, "HSE06": {"crystal's_gap": 2.23, "in_the_perfect_crystal": {"0/−1": 0.22, "−1/−2": 0.8}, "window": [0.75, 1.72], "at_the_core": {"+2/0": 0.89, "0/−2": 1.64}, "binding_eV_with_the_Fermi_level_at_the_window's_ends": [1.78]}}, "by_place": {"about": "r²SCAN's binding at each unlike place that it relaxed, with the charge 0 there and in the perfect crystal. It leaves out 1 where the defect didn't hold that charge or the other dislocation changed, which may be lower.", "columns": ["x from the core's middle (Å)", "y", "the clean site's volume (% over the crystal's)", "nearest atoms", "binding (eV)"], "rows": [[-3.1, 0.8, 4.7, "3 P at 2.21–2.28 Å", 1.56], [3.1, 0.8, 5.8, "3 P at 2.20–2.23 Å", 1.56], [-0.3, 0.8, 2.1, "3 P at 2.21–2.28 Å", 1.47], [-0.4, 0.8, 1.6, "3 P at 2.20–2.27 Å", 1.43], [3.4, -2.6, 3.0, "4 P at 2.27–2.32 Å", 0.88], [2.0, 3.8, -5.1, "4 P at 2.24–2.25 Å", 0.73], [-0.2, -2.6, 7.1, "4 P at 2.29–2.36 Å", 0.62]]}, "structures_in_r²SCAN": {"about": "Of the main states. Atoms are given in Å from the guest, with z along the line, and at the core y normal to {111}. The crystal's nearest neighbours are 2.36 Å apart. A Löwdin charge depends on its basis, and suits only a comparison of the two places.", "clean_core": {"period_ang": 7.71, "in_7.71_ang_of_line": {"rings_of_3_4_5_or_7_atoms": {"5": 4, "7": 8}, "atoms_without_their_four_usual_neighbours": {"Ga bonded to 1 Ga and 3 P": 4}}, "shortest_and_longest_bonds_ang": {"Ga–P": [2.31, 2.51], "Ga–Ga": [2.46, 2.46]}, "least_and_greatest_bond_angle_deg": [93, 137]}, "at_the_core": {"ang_from_the_core's_middle": 3.2, "side": "the extra half-plane's (compressed)", "clean_site's_Voronoi_volume_percent_over_the_crystal's": 4.7, "clean_site's_neighbours": {"Ga": 1, "P": 3}, "nearest_atoms": "3 P at 2.21–2.28 Å", "ang_off_its_site": 0.22, "host_atoms_that_moved_over_0.3_bonds": 0, "Lowdin_charge_e": 0.77, "moment_added_to_the_cell_muB": 0.0, "atoms": ["Cu 0.00 0.00 0.00", "P -0.80 -1.00 1.80", "P -0.16 2.21 -0.17", "P -0.81 -0.95 -1.90", "Ga 2.40 0.04 1.41", "Ga -3.06 -0.22 1.76", "P 3.50 -0.91 -0.43", "Ga 1.95 3.08 -0.23", "Ga -1.23 2.98 1.75", "Ga -3.07 -0.23 -2.05", "Ga 0.02 -0.22 3.82", "Ga -0.49 -3.34 1.80", "Ga -1.25 2.98 -2.07", "Ga -0.52 -3.28 -2.03", "Ga 0.00 -0.24 -3.94", "P 0.77 -4.02 -0.13", "P 2.96 2.28 1.73"]}, "in_the_perfect_crystal": {"nearest_atoms": "4 P at 2.26–2.27 Å", "ang_off_its_site": 0.0, "host_atoms_that_moved_over_0.3_bonds": 0, "Lowdin_charge_e": 0.78, "moment_added_to_the_cell_muB": 0.0, "charge_correction_eV": 0.27, "atoms": ["Cu 0.00 0.00 0.00", "P 1.07 -0.76 -1.85", "P -2.14 -0.76 0.00", "P 0.00 2.27 0.00", "P 1.07 -0.76 1.85", "Ga -3.31 -0.03 -1.87", "Ga -1.07 3.13 -1.87", "Ga 2.16 3.13 0.00", "Ga -2.23 -3.07 0.00", "Ga -3.31 -0.03 1.87", "Ga -1.07 3.13 1.87", "Ga 0.04 -0.03 -3.80", "Ga 1.12 -3.07 -1.93", "Ga 3.27 -0.03 -1.93", "Ga 1.12 -3.07 1.94", "Ga 3.27 -0.03 1.94", "Ga 0.04 -0.03 3.80"]}}, "run_times": ["r²SCAN relaxation of the host alone in the dipole's cell, with a search for lower electronic states, in our DFT code (576 atoms): 44 s on one H200.", "a search of a defect's sites and shapes, with the learned potential PET-MAD, 2 runs (576 atoms): 205 to 396 s each on 16 vCPUs (AMD EPYC, AMD EPYC 9755).", "r²SCAN relaxation of the defect in the dipole's cell, with a search for lower electronic states, in our DFT code, 40 runs (576 atoms): 62 to 190 s each on one H100.", "relaxations with a learned potential, and not DFT, 12 runs (576 atoms): 2 to 15 s each on one shared H100.", "r²SCAN relaxation of the host after the guest has left, in the dipole's cell, with a search for lower electronic states, in our DFT code, 3 runs (576 atoms): 51 to 68 s each on one H100.", "HSE06 single point of the defect in the dipole's cell, with a search for lower electronic states, in our DFT code, 5 runs (576 atoms): 108 to 125 s each on one H100.", "HSE06 single point of the host alone in the dipole's cell, with a search for lower electronic states, in our DFT code (576 atoms): 79 s on one H200.", "r²SCAN relaxation of carriers that the clean core traps, in the dipole's cell, with a search for lower electronic states, in our DFT code, 2 runs (576 atoms): 54 to 75 s each on one H200.", "HSE06 single point of carriers that the clean core traps, in the dipole's cell, with a search for lower electronic states, in our DFT code (576 atoms): 81 s on one H200.", "dielectric-dependent r²SCAN hybrid single point of the defect in the dipole's cell, with a search for lower electronic states, in our DFT code (576 atoms): 144 s on one H100.", "dielectric-dependent r²SCAN hybrid single point of the host alone in the dipole's cell, with a search for lower electronic states, in our DFT code (576 atoms): 105 s on one H200.", "r²SCAN relaxation of the host alone in the perfect supercell, with a search for lower electronic states, in our DFT code (576 atoms): 35 s on one H200.", "r²SCAN relaxation of the defect in the perfect supercell, with a search for lower electronic states, in our DFT code, 9 runs (576 atoms): 60 to 188 s each on one H100.", "HSE06 single point of the defect in the perfect supercell, with a search for lower electronic states, in our DFT code, 5 runs (576 atoms): 116 to 521 s each on one H100.", "HSE06 single point of the host alone in the perfect supercell, with a search for lower electronic states, in our DFT code (576 atoms): 79 s on one H200.", "dielectric-dependent r²SCAN hybrid single point of the defect in the perfect supercell, with a search for lower electronic states, in our DFT code (576 atoms): 136 s on one H100.", "dielectric-dependent r²SCAN hybrid single point of the host alone in the perfect supercell, with a search for lower electronic states, in our DFT code (576 atoms): 112 s on one H200."]}